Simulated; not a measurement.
{"formula": "Y2MgHfO6", "space_group": "R3", "property": "spin–orbit splittings at the band edges", "method": {"name": "r²SCAN with spin–orbit coupling", "program": "dft", "known_error": "In our tests on 11 semiconductors with no atom heavier than tellurium, r²SCAN's split-off energies were typically 5% under the measured ones (in Carrier and Wei, arXiv:cond-mat/0403409), while its gaps are usually too narrow, and its spin splittings have had only one test against measurement (Sakano et al., arXiv:1205.3005)."}, "notes": ["The bands, and so the gap, were made self-consistent with spin–orbit coupling, with no atom moved.", "Coordinates of k are in the reciprocal axes of the conventional cell.", "The remaining notes are on the crystal's structure and ground state.", "The gap in r²SCAN is typically 20 to 30% too narrow, by our tests."], "values": {"r²SCAN_gap_without_the_coupling_eV": 5.39, "r²SCAN_gap_with_the_coupling_eV": 5.38, "valence_top_at": "near k = (0.02, 0.02, 0)", "conduction_bottom_at": "Γ", "valence_spin_splitting_meV": 8, "valence_spin_splitting_coefficient_α_eV_Å": 0.09, "conduction_spin_splitting_meV": 0, "conduction_spin_splitting_coefficient_α_eV_Å": "under 0.05"}, "structure": {"cell": {"a": 5.545, "c": 14.296}, "sites": [["Y", "3a", 0, 0, 0], ["Y", "3a", 0, 0, 0.4987], ["Mg", "3a", 0, 0, 0.7194], ["Hf", "3a", 0, 0, 0.2182], ["O", "9b", 0.0606, 0.3505, 0.2851], ["O", "9b", 0.0621, 0.7025, 0.7861]], "relaxed_in": "r²SCAN", "starting_structure": "a calculated one from the Alexandria database"}, "ground_state": {"method": "r²SCAN", "program": "dft", "energy_above_hull_meV_per_atom": 66, "magnetic_order": "none"}, "notes_on_the_results": {"notes": ["Without the coupling, the valence edge at Γ has three levels within 134 meV. With it, the second pair of levels there lies 117 meV lower than the first, and the third 168 meV lower. The closest fit to one threefold level has a split-off energy of 67 meV. That doesn't count as a value, since unrelated levels can fit an energy so far under their spread by chance.", "Without the coupling, the conduction edge isn't a threefold level that lies clear of the other bands, so it gets no split-off energy.", "Spins at the valence edge: the band's two branches lie 7.7 meV apart. The edge lies 0.047 Å⁻¹ from Γ, where time reversal makes them meet, and 2.7 meV higher than the band there. Near Γ they part by 2αk, with a linear coefficient α of 0.09 eV Å across [0 0 1] and next to nothing along it. The spins circle round the point at right angles to k, in Rashba's pattern. Their component along any one axis makes up at most 50% of their squared length, with each direction of k weighted by its splitting squared. Rashba's pattern makes up 99% of the spins' squared length, with the same weights.", "Spins at the conduction edge: the band's two branches lie within 1 meV of each other. Near Γ they have no splitting that is linear in k, or one with a coefficient under 0.05 eV Å. The fit gives about 0.022, which is too small to be resolved here."]}, "run_times": {"this_property": ["r²SCAN+SOC single point with band energies (10 atoms, 4×4×4 k-mesh, with a search for the band edges over many further k-points): 14 s on 16 vCPUs (AMD EPYC)."]}}